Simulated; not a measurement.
{"property": "adsorption energy", "adsorbate": "H2", "adsorbate_name": "hydrogen", "adsorbate_formula": "H2", "surface": "bare rutile TiO₂(110)", "series": ["Adsorption of light diatomic gases on bare rutile TiO₂(110), changing the molecule", "Adsorption of H2 on rutile TiO₂(110), changing how the surface is ended"], "definition": "The energy of the slab with one adsorbate, less those of the relaxed clean slab and the free adsorbate, so that a negative one means binding. It has no zero-point, thermal or spin–orbit term.", "method": "Plane-wave PAW DFT, with a dipole correction and Gaussian smearing of 0.01 eV, extrapolated to none. r²SCAN+rVV10 relaxed the slabs at a cutoff of 570 eV with a shifted 2×2 mesh. rev-vdW-DF2, RPBE-D3, HSE06-D3 and ωB97M-V are self-consistent single points on those structures, at 510 eV (570 for ωB97M-V). D3 is the dftd3 library's, with zero damping for RPBE and Becke–Johnson damping for HSE06. The free adsorbate is in a box, at Γ. The DFT code's cutoffs are the middle of a smooth edge, and its single points have its search for lower electronic states. The slab's runs have no spin, and that with the adsorbate was tested for a magnetic state.", "slab": "The slab was cut from the bulk crystal, with 3 trilayers, of which the lowest is held. Its back has split water, which stands in for the crystal below. Its cell has 78 O, 12 H and 36 Ti, and one adsorbate on one side, which is 0.87 per nm².", "search": "The learned potential PET-MAD with D3 proposed poses from 80 starts and 24 further moves. DFT took a few steps in 6 trials, and went on to relax 2. The search was for the whole molecule, and didn't look for its reactions, whose products may lie much lower. Starts were put in contact, so a barrier may lie between the gas and a structure here.", "known_errors": "Against 25 measured energies of small molecules on bare MgO, TiO₂ and ZnO, r²SCAN+rVV10 passed our check. It missed them by 0.12 eV on average (20% of their mean), always binding too strongly, and changes between like cases by 0.08 eV (23%). The other methods' errors in the energies were 9% in rev-vdW-DF2, 17% in RPBE-D3, 24% in HSE06-D3 and 19% in ωB97M-V. In 76 adsorptions of molecules on silicon and, less often, its oxide and nitride, mostly weak ones, the mean differences from our values corrected to CCSD(T) were 8% (0.05 eV) for r²SCAN+rVV10, 10% for rev-vdW-DF2, 12% for ωB97M-V, 15% for RPBE-D3 and 17% for HSE06-D3. In 70 random cases, two searches that were at least as thorough as this one differed by over 0.05 eV in five (by up to 1.2 eV, or about 50%), and in a sixth only one of them found a minimum with the molecule whole. So a lower structure is missed in a few per cent or more. In 25 cases, 1.3 to 2 times the area moved the energy by 0.02 eV on average (1%), and 0.19 at most. In 27 cases on nine crystalline faces, a slab half as thick again moved it by 0.01 eV on average (1%) and 0.08 at most, but on rutile TiO₂(110) the thickness moved it by up to 0.3 eV (12%).", "notes": ["Binding on this face swings with the number of layers. On the bare slab, split water is bound about 0.1 eV (8%) more strongly than the mean for six and seven layers, and NH₃ within 2% of it. The slab's highest filled level lies in its lower half, about 0.3 eV inside the upper half's gap."], "adsorption_energy_eV": {"r²SCAN+rVV10": -0.2, "rev-vdW-DF2": -0.15, "RPBE-D3": -0.16, "HSE06-D3": -0.21, "ωB97M-V": -0.2}, "agreement": "The 5 functionals agree on the sign. They span 0.06 eV, or 30% of r²SCAN+rVV10's value.", "in_r²SCAN+rVV10": {"geometry": {"about": "A bond here is a distance within 0.4 Å of the sum of two covalent radii, or 0.3 Å with H, and a partial one within about 0.7 Å.", "binding": "Its H is near enough to the surface's Ti for a long or partial bond.", "bonds_to_the_surface": {"adsorbate H to surface Ti (which had bonds to 5 O)": {"ang": [2.44], "bond_index_ICOBI": [0.05]}}, "height_of_its_lowest_H_over_the_outermost_O_ang": 1.0, "its_most_changed_bonds_free_and_adsorbed_ang": {"H–H": [[0.741, 0.751]]}, "largest_move_in_the_slab_but_for_H_ang": {"Ti": 0.03}, "shortest_distance_to_its_periodic_images_ang": 10.54}, "parts_of_the_energy_eV": {"straining_the_slab": 0.01, "straining_the_adsorbate": 0.0, "joining_the_two_in_those_shapes": -0.21}, "rVV10's_term_within_the_whole_eV": -0.06, "bader_charges_e": {"net_on_the_adsorbate's_atoms": 0.02, "at_its_closest_bonds_before_and_after": {"adsorbate H": [0.0, 0.01], "surface Ti (which had bonds to 5 O)": [2.33, 2.33]}}, "dipole_of_the_free_adsorbate_debye": 0.0, "shift_of_the_vacuum_level_on_adsorption_eV": -0.12, "vibrations": {"about": "Harmonic and unscaled. The slab is fixed. Modes against the surface are rough, and those under 100 cm⁻¹ aren't listed.", "free_per_cm": [4434], "adsorbed_per_cm": [4282, 713, 339, 268, 253, 200], "change_of_zero_point_energy_on_adsorption_eV": 0.1}, "structure": {"about": "In Å, from the slab's nearest atom, with z along the outward normal.", "cell_ang": [[10.972, 0.0, 0.0], [3.312, 10.46, 0.0], [0.0, 0.0, 27.0]], "adsorbate": ["H -0.22 0.30 2.41", "H 0.22 -0.31 2.41"], "nearest_atoms_of_the_slab": ["Ti 0.00 0.00 0.00", "O 0.48 1.86 0.28", "O -1.92 0.11 0.28", "O -0.48 -1.86 0.27", "O 1.92 -0.11 0.27", "O 1.90 -2.60 1.41", "O -1.91 2.60 1.41", "Ti 0.72 -3.49 0.35", "Ti 3.11 -1.75 0.35", "Ti -0.73 3.49 0.35", "Ti -3.11 1.74 0.35", "Ti 2.38 1.74 -0.03", "Ti -2.38 -1.74 -0.03"]}}, "orbital_levels_from_the_vacuum_eV": {"about": "A thin slab's edges differ from a thick crystal's, and may be those of either face. An empty level within 1.2 eV of the vacuum is left out.", "r²SCAN+rVV10": {"clean_slab_over_the_whole_zone": {"highest_filled": -7.53, "lowest_empty": -5.3}, "free_adsorbate": {"highest_filled": -10.78}, "clean_slab_on_the_mesh": {"highest_filled": -7.59, "lowest_empty": -5.22}, "with_the_adsorbate_on_the_mesh": {"highest_filled": -7.47, "lowest_empty": -5.1, "shares_of_those_on_the_adsorbate": [0.0, 0.0]}}, "HSE06": {"clean_slab_over_the_whole_zone": {"highest_filled": -8.26, "lowest_empty": -4.88}, "free_adsorbate": {"highest_filled": -11.59}, "clean_slab_on_the_mesh": {"highest_filled": -8.33, "lowest_empty": -4.82}, "with_the_adsorbate_on_the_mesh": {"highest_filled": -8.21, "lowest_empty": -4.7, "shares_of_those_on_the_adsorbate": [0.0, 0.0]}}}, "runs_below": "They are those on the slab with its adsorbate, and any that ran out of memory. The references' had like inputs, and are left out with their warnings. The first steps were stopped after six on purpose, which the DFT code can call a failure.", "run_times": ["search for poses with the learned potential PET-MAD-S 1.6.0 and D3 (128 atoms): 537 s on 16 vCPUs (Intel Xeon).", "r²SCAN+rVV10 first steps from several poses in the DFT code, 2 runs (128 atoms): 829 to 1,364 s each on 8 vCPUs (AMD EPYC, Intel Xeon).", "r²SCAN+rVV10 relaxation (128 atoms): 1,157 s on 8 vCPUs (Intel Xeon).", "r²SCAN+rVV10 forces at displaced structures, for vibrations, in the DFT code (128 atoms): 1,416 s on 8 vCPUs (Intel Xeon).", "r²SCAN+rVV10 single point (128 atoms): 589 s on 16 vCPUs (Intel Xeon).", "rev-vdW-DF2 and RPBE single points (128 atoms): 334 s on 8 vCPUs (Intel Xeon).", "run in the DFT code that needed more memory, 2 runs: 736 to 3,381 s each on 8 vCPUs (Intel Xeon).", "HSE06 single point (128 atoms): 1,041 s on 16 vCPUs (Intel Xeon).", "ωB97M-V single point (128 atoms): 2,840 s on 16 vCPUs (Intel Xeon)."]}